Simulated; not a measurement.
{"formula": "Ba2SiSe4", "space_group": "P2_1/m", "property": "point defect", "of": {"defect": "V on Si's site"}, "method": {"name": "HSE06 supercell at one k-point, with the atoms held where r²SCAN+rVV10 left them after a search in PBEsol, and corrected for its size", "program": "VASP 6.6.1, with our DFT code for the band gap and the permittivities, and pydefect 0.10.1 for the correction", "known_error": "Twelve levels of V to Ni in five semiconductors, none an oxide or halide, lay 0.2 eV too near the valence band on average and up to 0.75."}, "notes": ["Charges from +1 to −3 were calculated, in a supercell of 56 atoms whose images lie 11.8 Å apart. There, at one mean-value k-point, away from Γ, VASP relaxed 26 defect structures with PBEsol, and then, with r²SCAN+rVV10, the best at each charge that the defect held. A relaxation stops, often at its first step in the second functional, once it is predicted to gain under 4 meV more in the first or 8 meV in the second, and that gain is counted. One that runs out of steps may have up to 50 meV left. The size correction (after Kumagai and Oba) uses a static permittivity of 10.3 to 18.2 by axis.", "VASP then ran HSE06 on five of the defect's structures and on the perfect cell, with the atoms held. Those are the states that were stable in r²SCAN or might become so, with any other spin that lay lowest in PBEsol but that neither of the two could hold, and the hybrid hasn't tested any other charge. The valence-band top is the perfect cell's highest level, moved by r²SCAN's step from its k-point to the true top, and the gap of 3.2 eV is HSE06's by our DFT code.", "Where V has a partly filled d or f shell, its levels are less sure, since its structures and spins come from semilocal functionals, and a hybrid too can misplace such a shell.", "Only the nearest neighbours are listed, so longer bonds may be left out.", "The remaining notes are on the crystal's structure and ground state.", "The gap in r²SCAN+rVV10 is typically 20 to 30% too narrow, by our tests."], "caution": "Some of these results are doubtful; see the notes after them.", "values": {"host_band_gap_eV": 3.25, "stable_charges": [1, 0, -1, -2], "transition_levels": [{"charges": "+1/0", "above_valence_band_eV": 0.81, "below_conduction_band_eV": 2.44}, {"charges": "0/-1", "above_valence_band_eV": 1.49, "below_conduction_band_eV": 1.76}, {"charges": "-1/-2", "above_valence_band_eV": 2.9, "below_conduction_band_eV": 0.35}]}, "structure": {"cell": {"a": 6.878, "b": 7.03, "c": 9.194, "beta": 109.24}, "sites": [["Ba", "2e", 0.2088, 0.25, 0.0415], ["Ba", "2e", 0.2956, 0.25, 0.5813], ["Si", "2e", 0.8007, 0.25, 0.2148], ["Se", "2e", 0.589, 0.25, 0.3595], ["Se", "2e", 0.6444, 0.25, 0.9534], ["Se", "4f", 0.0112, 0.5052, 0.277]], "relaxed_in": "r²SCAN+rVV10", "starting_structure": "a calculated one from the Materials Project"}, "ground_state": {"method": "r²SCAN+rVV10", "program": "our DFT code", "energy_above_hull_meV_per_atom": 0, "magnetic_order": "none"}, "notes_on_the_results": {"notes": ["As the Fermi level rises through the gap, the defect's charge goes from +1 to 0, then −1, then −2. (+1/0) lies 0.81 eV above the valence-band top and 2.44 eV below the conduction-band bottom. (0/−1) lies 1.49 eV above the valence-band top and 1.76 eV below the conduction-band bottom. (−1/−2) lies 2.90 eV above the valence-band top and 0.35 eV below the conduction-band bottom.", "Counting from the valence-band top, the study from r²SCAN+rVV10's energies, in the same gap, has (+1/0) at 1.20 eV; (0/−1) at 1.71 eV; (−1/−2) at 2.98 eV.", "At a charge of +1, it has 4 Se at 2.26 to 2.29 Å, where Si had 4 Se at 2.26 to 2.29 Å. At a charge of 0, with one unpaired electron and 87% of the atoms' spin on one V, it has 4 Se at 2.33 Å, where Si had 4 Se at 2.26 to 2.29 Å. At a charge of −1, with two unpaired electrons and 95% of the atoms' spin on one V, it has 4 Se at 2.38 to 2.43 Å, where Si had 4 Se at 2.26 to 2.29 Å. At a charge of −2, with three unpaired electrons and 95% of the atoms' spin on one V, it has 4 Se at 2.46 to 2.52 Å, where Si had 4 Se at 2.26 to 2.29 Å.", "In the study in r²SCAN, the last electron at a charge of −2 is bound hardly more deeply, if at all, than one that traps itself in the perfect crystal, which gains 0.41 eV with its self-interaction avoided. So it may belong or pass to the host, and that charge may not be stable. HSE06 often makes so wide a gap too narrow, by a few tenths of an eV or, in the widest, by over 2 eV, so levels may lie further from one edge or both than is given, and one just inside the true gap may be missed.", "The remaining notes are on the crystal's structure and ground state.", "Learned potentials relaxed some other structures of this formula and put them higher, and DFT didn't calculate them, so one may still be lower."]}, "run_times": {"this_property": ["Our DFT code, r²SCAN single point, 2 runs (14 atoms): 5 s (24 k-points) and 21 s (96 k-points) on 4 vCPUs.", "Our DFT code, r²SCAN single point with band energies, 4 runs (14 atoms): from 14 s (24 k-points, bands at 11 k-points) to 31 s (24 k-points, bands at 75 k-points) on 4 vCPUs, summing to 90 s.", "Our DFT code, HSE06 single point with band energies (14 atoms, 24 k-points, bands at 1 k-point): 2.8 min on 16 vCPUs (AMD EPYC).", "Our DFT code, r²SCAN DFPT Γ-point phonons, permittivity and Born charges with their ground state (14 atoms, 36 k-points, 96-point k-mesh for the density and further k-points of its own for the field's response): 2.9 min on 16 vCPUs (AMD EPYC).", "pydefect, finite-size charge corrections, 30 runs: 2 to 3 s each on 4 vCPUs, summing to 65 s.", "Its runs, timed or not, include those on the perfect crystal, and the semilocal search for the defect's structures."]}}